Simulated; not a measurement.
{"formula": "La3Ni2Pt7", "space_group": "R-3m", "property": "plasma frequency and Fermi velocity", "method": {"name": "r²SCAN", "program": "The DFT code and BoltzTraP2 26.3.1", "known_error": "In our tests on 28 metals, its plasma frequencies missed the measured ones by 13% in the median and were mostly too high, most of all in the magnets Fe and FeSn, at 1.7 and 2.6 times the measured."}, "notes": ["BoltzTraP2 interpolated the bands from 663 irreducible k-points. The sums over the Fermi surface are at 300 K, without spin–orbit coupling. The plasma frequency is Drude's, unscreened. All electrons are taken to have one mean free path λ, which isn't calculated. Correlations that make electrons heavier are left out.", "These are the figures of the magnetic order that is given, and can change much with that order.", "The remaining notes are on the crystal's structure and ground state.", "r²SCAN can give a metal moments that are too large, or that the real one lacks, and can choose the wrong order."], "caution": "The crystal's structure or ground state is in some doubt; see the notes after the results.", "structure": {"cell": {"a": 5.446, "c": 25.883}, "sites": [["La", "3a", 0, 0, 0], ["La", "6c", 0, 0, 0.1388], ["Ni", "6c", 0, 0, 0.333], ["Pt", "3b", 0, 0, 0.5], ["Pt", "18h", 0.1656, 0.8344, 0.2551]], "relaxed_in": "r²SCAN", "starting_structure": "a calculated one from the Alexandria database"}, "values": {"plasma_frequency_eV": 2.87, "rms_fermi_velocity_1e5_m_per_s": 3.27, "resistivity_times_mean_free_path_1e-16_ohm_m2": 20.7, "lowest_plasma_frequency_eV": 2.56, "highest_plasma_frequency_eV": 3.01, "resistivity_times_mean_free_path_along_best_axis_1e-16_ohm_m2": 19.3, "resistivity_times_mean_free_path_along_worst_axis_1e-16_ohm_m2": 24.2, "spin_polarisation_of_current_percent": 1}, "ground_state": {"method": "r²SCAN", "program": "dft", "energy_above_hull_meV_per_atom": 18, "magnetic_order": "ferromagnetic", "kind_of_order_is_decided_in_this_method": false}, "notes_on_the_results": {"notes": ["The plasma frequency is 3.01 eV in the ab plane and 2.56 along c, with a root mean square of 2.87.", "The resistivity times λ is 19.3 × 10⁻¹⁶ Ω m² in the ab plane and 24.2 along c, with a harmonic mean of 20.7.", "The mean plasma frequency is 2.04 eV for the majority spin and 2.02 eV for the minority spin, which add in squares. In these sums the two spins have 0.25 and 0.30 states per eV and atom, with root-mean-square velocities of 3.43 and 3.12 × 10⁵ m/s. With one relaxation time, the current's spin polarisation is 1%, in favour of the majority spin.", "The remaining notes are on the crystal's structure and ground state.", "The magnetic order is undecided, since the lowest states are too close to rank with confidence."]}, "run_times": {"this_property": ["r²SCAN single point with band energies, 8 runs (12 atoms, 512 k-points, spin-polarised): from 22 s (bands at 48 k-points) to 80 s (bands at 320 k-points) on 16 vCPUs (AMD EPYC), summing to 6.7 min.", "BoltzTraP2, band interpolation and Boltzmann transport, 4 runs (12 atoms, 18 bands): from 6 s (48 irreducible k-points) to 10 s (663 irreducible k-points) on 4 vCPUs (AMD EPYC), summing to 29 s.", "Together these used 1.8 vCPU-hours."]}}